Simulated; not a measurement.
{"formula": "ZrTiNb", "space_group": "C2/m", "property": "Bader charges", "method": {"name": "r²SCAN, with Bader's analysis of the density", "program": "our DFT code", "known_error": "In our tests on over 100 crystals, our DFT code's and VASP's mean charges of an element differed by 0.01 e in the median, and by about 0.3 e at most, in perchlorates, where our DFT code's match a calculation with all the electrons."}, "notes": ["A Bader charge is not an oxidation state: in a salt it's usually smaller, and in an alloy it also counts how the atoms share the space.", "Our own script averages the atoms' charges, and gives any maximum of the density on a bond between two like atoms of a non-metal or metalloid to those atoms.", "Electrons between the atoms, as in an electride, count as an atom's unless the density has a maximum there."], "values": {"mean_charges_e": {"Zr": 0.65, "Ti": 0.54, "Nb": -1.18}, "mean_basin_volumes_Å3": {"Zr": 18.6, "Ti": 14.7, "Nb": 25.3}}, "structure": {"cell": {"a": 10.444, "b": 3.365, "c": 7.019, "beta": 107.89}, "sites": [["Zr", "4i", 0.1659, 0, 0.1062], ["Ti", "4i", 0.1455, 0, 0.5407], ["Nb", "4i", 0.4734, 0, 0.2511]], "relaxed_in": "r²SCAN", "starting_structure": "a calculated one from the Alexandria database"}, "ground_state": {"method": "r²SCAN", "program": "our DFT code", "energy_above_hull_meV_per_atom": 90, "magnetic_order": "none"}, "run_times": {"this_property": ["Our DFT code, r²SCAN single point with Bader charges (6 atoms, 800 k-points): 36 s on 4 vCPUs (AMD EPYC)."]}}